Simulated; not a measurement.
{"formula": "SrFe2Cl8", "space_group": "C2/c", "property": "effective masses", "method": {"name": "r²SCAN+U+rVV10 without spin–orbit coupling or phonons, as the bare bands' conductivity masses, averaged over each edge's carriers at 300 K", "program": "The DFT code and BoltzTraP2 26.3.1"}, "notes": ["A carrier's mass is the harmonic mean over directions.", "The distance to the next band is the least at one k-point, among the states within 0.1 eV of the edge.", "The moments are held in their order, which a real crystal may have lost at 300 K. Another order, even of nearly the same energy, can halve or double a heavy mass.", "Values are capped at 50 mₑ. A heavier mass is only rough, and the interpolation's noise can make it far too light.", "These masses can depend strongly on the U, and with the same U two codes differed by a quarter in one of our tests. Real carriers in such a crystal may hop as small polarons, which are left out.", "The remaining notes are on the crystal's structure and ground state.", "In our tests on five chlorides and bromides, the gap in r²SCAN with a U was up to 1.5 eV too narrow.", "r²SCAN+U+rVV10 can choose the wrong magnetic order, or give one to a crystal that really has none."], "caution": "Some of these results are doubtful; see the notes after them.", "structure": {"cell": {"a": 16.172, "b": 9.243, "c": 10.84, "beta": 131.02}, "sites": [["Sr", "4e", 0, 0.0358, 0.25], ["Fe", "8f", 0.0975, 0.2684, 0.0548], ["Cl", "8f", 0.0707, 0.1661, 0.6123], ["Cl", "8f", 0.1078, 0.4824, -0.011], ["Cl", "8f", 0.1485, 0.2543, 0.3012], ["Cl", "8f", 0.194, 0.1087, 1.0403]], "relaxed_in": "r²SCAN+U+rVV10 (U = 2.5 eV on Fe)", "starting_structure": "a calculated one from the Alexandria database"}, "values": {"electron_mass_mₑ": "over 50", "electron_masses_by_direction_mₑ": {"normal to the bc plane": "over 50", "along b": "over 50", "along c": "over 50"}, "electron_density_of_states_mass_mₑ": 28, "effective_density_of_conduction_states_at_300_K_per_cm3": 3.7e+21, "distance_to_the_next_conduction_band_of_its_spin_eV": 0.0, "hole_mass_mₑ": 28, "hole_masses_by_direction_mₑ": {"at 2° from a": 15, "along b": 39, "at 2° from the normal to the ab plane": "over 50"}, "hole_density_of_states_mass_mₑ": 11, "effective_density_of_valence_states_at_300_K_per_cm3": 8.8e+20, "distance_to_the_next_valence_band_of_its_spin_eV": 0.0}, "ground_state": {"method": "r²SCAN+U+rVV10", "program": "dft", "energy_above_hull_meV_per_atom": 56, "magnetic_order": "antiferromagnetic"}, "notes_on_the_results": {"notes": ["Electrons: 84 mₑ normal to the bc plane, 86 along b and 1200 along c, with a harmonic mean of 120. Their density-of-states mass, with all bands and valleys, is 28.0 mₑ. At the edge's own wavevector, the next band of its spin lies 0.03 eV higher. Among the states within 0.1 eV of the edge, that vertical distance falls to zero.", "Holes: 15.3 mₑ at 2° from a, 38.9 along b and 66 at 2° from the normal to the ab plane, with a harmonic mean of 28.2. Their density-of-states mass, with all bands and valleys, is 10.7 mₑ. At the edge's own wavevector, the next band of its spin lies 0.06 eV lower. Among the states within 0.1 eV of the edge, that vertical distance falls to zero.", "The magnetic cell is twice as large as the crystal's primitive cell. That folds the bands, so the next band can be the same one, brought from another wavevector.", "The interpolation failed our checks on a uniform k-mesh of 48 points, so these masses are from one of 140, with any finer points near the band edges.", "A check of the slopes at some points suggests that the interpolation makes the electrons about 13% too heavy.", "The remaining notes are on the crystal's structure and ground state.", "The crystal's relaxation moved far from the starting structure.", "Another structure of this formula, one built by analogy with a form of SrAl₂Cl₈, in space group I4_1/acd, lies 5 meV per atom below the crystal."], "on_the_method": {"known_error": "We have no test on magnets or on bands as narrow as its electrons' and holes', whose masses depend strongly on the functional and the U, and whose real carriers often hop as small polarons."}}, "run_times": {"this_property": ["r²SCAN+U+rVV10 single point with band energies, 16 runs (44 atoms, 36 k-points, spin-polarised): from 29 s (bands at 1 k-point) to 6.2 min (bands at 116 k-points) on 16 vCPUs, summing to 46 min.", "BoltzTraP2, band interpolation and Boltzmann transport, 2 runs (44 atoms, 78 bands): 6 s (69 irreducible k-points) and 13 s (302 irreducible k-points) on 4 vCPUs (Intel Xeon).", "Together these used 12 vCPU-hours."]}}